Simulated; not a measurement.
{"formula": "FeTiF6", "space_group": "P-1", "property": "pair of antisites", "of": {"defect": "Fe and Ti on each other's sites", "charge": 0}, "method": {"name": "r²SCAN+U (U = 2.5 eV on Fe and 1.4 eV on Ti) supercell, relaxed in a fixed cell", "program": "dft", "known_error": "It wasn't checked against measurement; in our tests larger cells changed it by up to 0.52 eV, and may change it by more where the two atoms aren't neighbours or leave their sites."}, "notes": ["Only the neutral defect was calculated, though in a crystal with a gap a charged one may cost less.", "The remaining notes are on the crystal's structure and ground state.", "In our tests on five chlorides and bromides, the gap in r²SCAN with a U was up to 1.5 eV too narrow. We have tested no fluoride, whose gap may be several eV too narrow.", "r²SCAN+U can choose the wrong magnetic order, or give one to a crystal that really has none.", "With a U, an order of the d orbitals can distort a crystal far more than it really does."], "caution": "Some of these results are doubtful; see the notes after them.", "structure": {"cell": {"a": 5.184, "b": 5.191, "c": 5.481, "alpha": 90.61, "beta": 118.04, "gamma": 119.42}, "sites": [["Fe", "1a", 0, 0, 0], ["Ti", "1g", 0, 0.5, 0.5], ["F", "2i", 0.1026, 0.8451, 0.7399], ["F", "2i", 0.1081, 0.7374, 0.267], ["F", "2i", 0.471, 0.6286, 0.7366]], "relaxed_in": "r²SCAN+U (U = 2.5 eV on Fe and 1.4 eV on Ti)", "starting_structure": "a calculated one, made by putting other elements into a structure from the Materials Project or the Crystallography Open Database and relaxing it with the learned potential PET-OMat"}, "values": {"energy_to_exchange_two_nearby_atoms_eV": null}, "ground_state": {"method": "r²SCAN+U", "program": "dft", "energy_above_hull_meV_per_atom": 0, "magnetic_order": "antiferromagnetic"}, "notes_on_the_results": {"notes": ["Those differ slightly, which adds to the error of any difference between the runs, and can by itself fail a check.", "Its energy isn't settled. It changes how the orbitals are filled over 5.0 Å away, so the supercell has left the crystal's state. In a supercell of 64 atoms that repeats every 10.4 Å, the calculation gave 1.01 eV for the exchange of Fe–Ti (3.79 Å). A lone swap's energy in this crystal may be very different, so nothing here counts as a value. A learned potential (PET-OMat) gave DFT its first guess.", "The remaining notes are on the crystal's structure and ground state.", "The crystal's relaxation began in space group R-3 with 8 atoms in the primitive cell, and didn't keep that symmetry."]}, "run_times": {"this_property": ["The learned potential PET-OMat, relaxations of a supercell with an antisite pair (64 atoms, 2 defect positions): 54 s on 16 vCPUs (AMD EPYC).", "r²SCAN+U relaxation in a fixed cell, 4 runs (64 atoms, 8 k-points, spin-polarised): from 4.1 min (6 steps) to 6.6 min (12 steps) on 16 vCPUs (AMD EPYC), summing to 21 min.", "r²SCAN+U single point, 4 runs (64 atoms, 8 k-points, spin-polarised): 14 to 21 min each on 16 vCPUs (AMD EPYC), summing to 67 min.", "r²SCAN+U single point (16 atoms, 32 k-points, spin-polarised): 21 s on 4 vCPUs (AMD EPYC).", "r²SCAN+U single point, 3 runs (spin-polarised): from 21 s (16 atoms, 108 k-points) to 2.6 min (64 atoms, 3×3×3 k-mesh) on 16 vCPUs (AMD EPYC), summing to 5.2 min.", "Together these used 25 vCPU-hours.", "Its runs, timed or not, include those on the perfect crystal."]}}